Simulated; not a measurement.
{"formula": "LaSbO4", "space_group": "P2_1/c", "property": "point defect", "of": {"defect": "La vacancy"}, "method": {"name": "r²SCAN supercell at one k-point, searched from several starting structures in PBEsol, corrected for its size, and set against HSE06's band edges", "program": "VASP 6.6.1, with our DFT code for the band edges and the permittivity, and pydefect 0.10.1 for the correction", "known_error": "This sort of defect wasn't checked systematically, but donors' levels deeper than 0.1 eV were 0.4 eV from measured ones on average, and anion vacancies' 0.6 eV; formation energies were 0.5 eV off for Schottky and Frenkel pairs, nearly all in halides, and a like calculation of neutral oxygen vacancies was 0.8 eV off."}, "notes": ["Charges from +3 to −3 were calculated, in a supercell of 96 atoms whose images lie 10.8 Å apart. There, at one mean-value k-point, away from Γ, VASP relaxed 62 defect structures with PBEsol, and then, with r²SCAN, the best at each charge that the defect held. A relaxation stops, often at its first step in the second functional, once it is predicted to gain under 4 meV more in the first or 8 meV in the second, and that gain is counted. One that runs out of steps may have up to 50 meV left. The size correction (after Kumagai and Oba) uses a static permittivity of 12.4 to 18.3 by axis.", "Each charge's spin was chosen at a k-point that splits degenerate levels, and in PBEsol unless another came close there, so a higher one may be the true one. Only the nearest neighbours are listed, so longer bonds may be left out.", "The remaining notes are on the crystal's structure and ground state.", "The gap in r²SCAN is typically 20 to 30% too narrow, by our tests."], "caution": "Some of these results are doubtful; see the notes after them.", "values": {"stable_charges": null, "transition_levels": null, "formation_energy_with_fermi_level_at_valence_band_top_eV": null, "formation_energy_with_fermi_level_in_mid_gap_eV": null}, "structure": {"cell": {"a": 5.421, "b": 5.095, "c": 13.672, "beta": 109.52}, "sites": [["La", "4e", 0.1553, 0.1994, 0.1638], ["Sb", "4e", 0.4189, 0.2485, 0.4306], ["O", "4e", 0.0877, 0.1244, 0.333], ["O", "4e", 0.2563, 0.5638, 0.4722], ["O", "4e", 0.3632, 0.0714, 0.5552], ["O", "4e", 0.4948, 0.1045, 0.8136]], "relaxed_in": "r²SCAN", "starting_structure": "a calculated one from the Materials Project"}, "ground_state": {"method": "r²SCAN", "program": "our DFT code", "energy_above_hull_meV_per_atom": 0, "magnetic_order": "none"}, "notes_on_the_results": {"notes": ["The band edges are HSE06's, by our DFT code, 5.0 eV apart. Aligned by the mean electrostatic potential, HSE06's valence-band top lies 0.78 eV below r²SCAN's, and its conduction-band bottom 0.34 eV above r²SCAN's, whose gap is 3.84 eV with the supercell's settings. These values leave out spin–orbit coupling, which hardly changes the ground state's gap. Unless it is said below, a deep level stays put while those edges move, so its depth changes by that edge's shift.", "The defect's levels aren't settled, since at a charge of 0 a run didn't finish or didn't settle.", "The study goes on without counting those runs of the defect, so none of the numbers below is settled. As the Fermi level rises through the gap, the defect's charge goes from +3 to +1, then 0, then −2, then −3. (+3/+1) isn't settled: at a charge of +2, its electron might trap itself in so polar a crystal, and no distortion that would trap it was calculated. Whatever that state's energy, the charges +3 and +1 cross 0.65 eV above the valence-band top and 4.31 eV below the conduction-band bottom. The charge of +1 may not be stable at all, since the state at a charge of +2 may lie lower. (+1/0) lies 1.35 eV above the valence-band top and 3.61 eV below the conduction-band bottom. (0/−2) isn't settled: at a charge of −1, a further hole may well be held like the one before it, but this method can't show by how much. The charge of 0 may not be stable at all, since the state at a charge of −1 may lie lower. (−2/−3) lies 2.25 eV above the valence-band top and 2.71 eV below the conduction-band bottom: its hole traps itself on a single O (one with 1 La and 1 Sb neighbours). That comes from the closed shell's own orbital, counted from the band edge, which avoids the self-interaction that spreads such a carrier. This level moves with that edge, so HSE06's shift is no part of its depth.", "At a charge of −3, its 6 nearest O (at first 2.39 to 2.54 Å away) move by up to 0.4 Å outwards. At a charge of 0, with one unpaired electron and 94% of the atoms' spin on two O, one O atom nearby moves 1.6 Å, and then has 1 O at 1.33 Å. At a charge of +1, with two unpaired electrons and 95% of the atoms' spin on two O, one O atom nearby moves 1.1 Å towards the site, and then has 1 O at 1.22 Å, while one other O atom moves 1.0 Å towards the site. At a charge of +3, one O atom nearby moves 3.5 Å, into the empty site, and then has 2 O at 1.26 to 1.49 Å. At a charge of −2 the defect has the trapped hole. 66% of its orbital is on one O, with 26% on another O nearby. The first O's bond to Sb, of 1.89 Å, lengthens by 0.04 Å, and its bond to La, of 2.25 Å, lengthens by 0.19 Å.", "Formation energy, not settled: 4.06 eV with the Fermi level in mid-gap (3.23 eV at the valence-band top and −3.38 eV at the conduction-band bottom), under the conditions of growth that favour the defect most, with a chemical potential, counted from the element at 0 K, of −8.49 eV for La, in equilibrium with O₂ gas at 1000 K and 1 bar and solid LaSb₃O₉ from the Materials Project. Under the conditions that favour it least, it costs 2.10 eV more. Where the energy is below zero, the defect would form until it had moved the Fermi level.", "At a charge of −2 the defect can capture an electron from the conduction-band bottom, which frees 2.71 eV. Its luminescence isn't settled, since its levels aren't, so these numbers are only for information. The atoms then move, by 3.7 amu^½ Å in mass-weighted distance, and give 1.53 eV to phonons, so the emission peaks at 1.18 eV. Of that relaxation, 0.39 eV is the correction for the cell's size, mostly for the ions' polarisation beyond it. The motion and its forces are only those within the cell. By the forces that set off that motion, the phonons' mean energy is 51 meV, and so the Huang–Rhys factor is 30. That makes the band 0.66 eV wide at half its height in the cold, and 0.76 eV at 300 K. The two states' parabolas cross 0.23 eV up, which is the classical barrier to capture without light. Any error in HSE06's gap passes into these energies.", "At a charge of +3, +1, 0 and −1 at least one starting structure didn't settle, or rearranged the whole cell, and is left out. At a charge of −1 or above, the vacancy's holes can bond the anions around it in many ways. So further starting structures brought those anions together, or moved one towards the empty site. The most promising new structures, if any, were also relaxed in r²SCAN, and count where it finds them clearly lower. A still lower one isn't ruled out.", "These further numbers aren't settled. States at a charge of +2 and −1 aren't counted, since this method can't put a further, loosely held hole on the same footing as the trapped first one. If they are counted, then by r²SCAN's own states, at +3, +2, +1, 0, −1, −2 and −3, without the trapped one, (+3/+2) lies 0.35 eV above the valence-band top, (+2/+1) lies 0.96 eV above the valence-band top, the metastable (−1/−2) lies 1.49 eV above the valence-band top and (0/−3) lies 1.87 eV above the valence-band top.", "The remaining notes are on the crystal's structure and ground state.", "Only estimates put some other structures of this formula higher, so one may still be lower. They rest partly on a stored DFT result in ABINIT's r²SCAN, shifted by a fit to the scale of our DFT code's r²SCAN, and partly on a structure that a learned potential relaxed, and DFT didn't."]}, "run_times": {"this_property": ["Our DFT code, r²SCAN single point (24 atoms, 32 k-points): 17 s on 4 vCPUs (AMD EPYC).", "Our DFT code, HSE06 single point (24 atoms, 18 k-points): 1.7 min on 16 vCPUs (AMD EPYC).", "Our DFT code, r²SCAN single point with band energies (24 atoms, 60 k-points, bands at 4 k-points): 11 s on 16 vCPUs (AMD EPYC).", "Our DFT code, r²SCAN DFPT Γ-point phonons, permittivity and Born charges with their ground state (24 atoms, 32 k-points, further k-points of its own for the field's response): 80 s on 16 vCPUs (AMD EPYC).", "pydefect, finite-size charge corrections, 72 runs: 2 to 5 s each on 4 vCPUs, summing to 3.2 min.", "Its runs, timed or not, include those on the perfect crystal, and any on an element, but not those behind its hull of competing phases."]}}